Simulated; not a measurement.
{"formula": "CuAl2", "space_group": "I4/mcm", "property": "relaxed structure and ground state", "method": {"name": "r²SCAN+D4", "program": "dft", "in_general": "The crystal is relaxed with density functional theory in a plane-wave PAW code, using r²SCAN+D4, with spin. That is r²SCAN, a meta-GGA functional, with the D4 correction for dispersion forces. DFT starts from a learned potential's guess (PET-MAD or PET-OMat) where that lies near the starting structure, and from the starting structure too where the guess goes far. A few collinear magnetic orders are tried wherever a moment survives, and the relaxation keeps the starting symmetry unless such an order lowers it. All this is at 0 K, for perfectly ordered crystals, without zero-point energy, spin–orbit coupling or a Hubbard U. D4 adds an attraction between pairs of atoms, whose strength goes by their elements, their numbers of neighbours and their estimated charges, and a term for triples. For many elements the pairs' strength can change abruptly with the number of neighbours, which put steps of up to 40 meV per atom in the energies of their measured crystals as we scaled the cells. Such steps turned up with Be, Na, Mg, K, Ca, Cr, Mn, Fe, Co, Ni, Rb, Sr, Tc, Ru, Pd, In, Sn, Cs, Ba, Eu, Re, Os, Tl and Pb, though seldom with some of them. Smaller ones, of up to about 7 meV per atom, also turned up with some of the other elements, most often Mo and W."}, "structure": {"cell": {"a": 5.973, "c": 4.784}, "sites": [["Cu", "4a", 0, 0, 0.25], ["Al", "8h", 0.1592, 0.6592, 0]], "relaxed_in": "r²SCAN+D4", "starting_structure": "a measured one from the Crystallography Open Database", "before_relaxation": {"space_group": "I4/mcm", "cell": {"a": 6.067, "c": 4.877}, "sites": [["Cu", "4a", 0, 0, 0.25], ["Al", "8h", 0.1581, 0.6581, 0]]}}, "values": {"volume_Å3_per_atom": 14.22, "density_g_per_cm3": 4.57, "formation_energy_eV_per_atom": -0.154, "band_gap_eV": 0.0, "magnetic_order": "none"}, "measured": ["Measured at an unlisted temperature: a = 6.067 Å and c = 4.877 Å (Meetsma et al., Journal of Solid State Chemistry, 1989; COD 9012196). The relaxed volume is 4.9% smaller. In the measured cell, the relaxed fractional coordinates put every atom within 0.01 Å of its measured place."], "notes_on_the_results": {"notes": ["Relaxed CuAl₂: space group I4/mcm, 6 atoms in the primitive cell, 14.22 Å³ per atom, 4.57 g/cm³", "Neighbours: Cu has 2 Cu at 2.39 Å and 8 Al at 2.55 Å. Al has 4 Cu at 2.55 Å and 7 Al (1 at 2.69, 2 at 2.84 and 4 at 3.06 Å).", "Formation energy: −0.154 eV per atom, from fcc Cu (space group Fm-3m) and fcc Al (space group Fm-3m).", "Magnetism: no moments. No lower state came from starting with parallel spins.", "Band gap (r²SCAN+D4): none, so it is a metal. The density of states at the Fermi level, averaged over about 0.1 eV, is 0.32 per eV per atom."]}, "run_times": {"this_calculation": ["r²SCAN+D4 single point, 5 runs (6 atoms): from 4 s (96 k-points, spin-polarised) to 8 s (11×11×11 k-mesh) on 4 vCPUs, summing to 28 s.", "r²SCAN+D4 relaxation (6 atoms, 8×8×8 k-mesh, 7 steps): 10 s on 4 vCPUs (Intel Xeon).", "r²SCAN+D4 relaxation (6 atoms, 11×11×11 k-mesh, 5 steps): 6 s on 16 vCPUs (Intel Xeon).", "r²SCAN+D4 single point with band energies (6 atoms, 8×8×8 k-mesh, bands at 248 k-points): 7 s on 4 vCPUs (AMD EPYC).", "Together these used 4.6 vCPU-minutes."]}}